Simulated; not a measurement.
{"reaction": "[MoO₂Cl(OH)(H₂O)₂] + e⁻ ⇌ [MoOCl(OH)₃(H₂O)]⁻", "what": "Reduction of Mo(VI) with 1 × chloride, at a net charge of 0, to Mo(V), with no proton", "ligand": {"name": "chloride", "as_a_neutral_molecule": "HCl", "SMILES_without_its_movable_protons,_and_with_its_donors_numbered": "[Cl-:1]"}, "about": "An equilibrium in water at 25 °C and infinite dilution, of the sort that decides what wet etches, cleans and polishes dissolve and keep in solution. A complex here has one central atom, and is given in its lowest form found, with whatever number of bound waters that has. Ions and ligands are crossed to fill series, so many of these species would really precipitate, polymerise or react further, or form too slowly to be seen, and none of that is considered.", "series": ["Reduction of M(VI) with 1 × chloride, at a net charge of 0, to M(V), with no proton", "Reduction of Mo(VI) with 1 × L, at a net charge of 0, to Mo(V), with no proton", "Reduction of Mo(VI) with n × chloride, at a net charge of 0, to Mo(V), with no proton", "Reduction of Mo(VI) with 1 × chloride, at a net charge of q, to Mo(V), with no proton"], "method": {"solvent": "There are two models of the water, both inside a continuum. The fuller one gives each solute 12 explicit outer waters, beyond any that are bound to its centre. The other has no outer waters. The continuum has no hydrogen bonds, and hydrates small or highly charged ions too weakly, so without outer waters a reaction that neutralises charge is often too favourable by many powers of ten.", "structures": "The learned potential OrbMol-v2, with a cheap continuum and corrections from DFT, searched the number of bound waters, the donors, the protons' places, the shape and the conformation. The lowest forms were then relaxed in B3LYP-D4 by PySCF, in C-PCM water with SMD's radii, with def2-SVP on H to F, def2-TZVP on heavier atoms (less the main groups' f functions), and diffuse functions on N, chalcogens and halogens. They were ranked by their free energy in ωB97M-V, the main method, less 8 kJ/mol for each bound water, which is our estimate of its gain from outer waters. The lowest was given outer waters, as were any close second and any likely form with one or two more bound waters, which may last only among outer ones. The lowest of those was then taken, by that method and the potential's vibrations, or by DFT's own where those were in doubt. It's used in every method. The model with no outer waters uses the form from which that cluster was begun, which needn't be its own lowest. Except under its clusters, a species is described below as it is with no outer waters.", "outer_waters": "The learned potential searched about 250 arrangements of the outer waters on that form, and B3LYP-D4 relaxed the whole of the likeliest cluster in which the solute keeps its protons and ligands. Its vibrations are from one-sided differences of DFT's forces, less the potential's estimate of their anharmonic error. A solute X has the chemical potential of X(H₂O)₁₂, less that of (H₂O)₁₂ at a twelfth of the liquid's concentration. One minimum so stands for the liquid's many arrangements. Bound waters may come off as it relaxes, which leaves more than 12 outer ones, and those further ones are subtracted at water's own chemical potential. The solute's conformation isn't searched again among the waters, so it may keep an inner hydrogen bond that they would really open. A free ligand, or an ion with only water's ligands, usually has the mean of two or three independent searches. Any CCSD(T) value with outer waters is ωB97M-V's, plus what CCSD(T) changes in the reaction without them, in which each proton is for this counted as H₃O⁺ less H₂O. There is none if a species has another form among the waters.", "free_energies": "All methods share the terms for nuclear motion: a rigid rotor with B3LYP-D4's unscaled harmonic vibrations, from differences of its forces, with Grimme's free-rotor entropy for modes under about 100 cm⁻¹. Small imaginary wavenumbers, which waters' nearly free turns often give, count as real. The terms include the spin's multiplicity and the symmetry number, which for a complex and its clusters is that of its donors on the nearest ideal polyhedron, halved if it's chiral and its ligand isn't. A linear complex has the whole molecule's, if that is larger. Other forms, conformers and orbital degeneracy aren't counted. Solutes are at 1 mol/L, and water is the pure liquid.", "stand_ins": "So it searched again, with a closed-shell element standing in for the centre, for the outer waters of [MoO₂Cl(OH)(H₂O)₂], and for the forms and outer waters of [MoOCl(OH)₃(H₂O)]⁻. DFT relaxed both results with the real element, and the second was taken if it was clearly lower or a new form.", "energies": "Final energies are single points by PySCF, in the def2-TZVPD basis with density fitting, in SMD's continuum of water at 25 °C, with SMD18's radii for Br and I and at least 2 Å for each metal. Elements past Kr have def2's scalar-relativistic core potentials, and there is no other relativity, no spin–orbit coupling and no counterpoise correction. The second continuum is C-PCM, with 1.2 times the van der Waals radii (1.32 Å for H, and at least 2.4 Å for metals) and no surface tensions. The values in a vacuum are on the same structures. There most ions with two or more negative charges don't bind their last electrons, which only the basis holds in. Open shells are unrestricted. Several fillings of the centre's open shell were tried where its levels lie close.", "water": "With outer waters, a water molecule's chemical potential is the step from (H₂O)₁₂ to (H₂O)₁₃, by the means of about 16 searches of each. Without them, it's that of one molecule in the continuum, at 55.34 mol/L.", "protons": "With outer waters, the proton's chemical potential is calculated, as the step from (H₂O)₁₂ to H⁺(H₂O)₁₂. Without them it isn't calculated: its hydration free energy is −1112.5 kJ/mol, which Tissandier and colleagues derived from measurements (as given by Kelly, Cramer and Truhlar, J. Phys. Chem. B 111, 408).", "electrons": "The electron is at the standard hydrogen electrode, with H₂ gas at 1 bar calculated in the same method.", "properties": "Charges, spins and Wiberg's bond orders are of ωB97M-V's orbitals in SMD, in intrinsic atomic orbitals that are built on the free atoms' Hartree–Fock orbitals. The frontier levels are that calculation's too, where the lowest empty one is often a diffuse state, and the dipole is about the centre of mass.", "tests": "Of 464 species that were searched again with twice the starts, 13 came out over 14 kJ/mol lower with outer waters, which is 2.5 powers of ten in a constant, and 13 as much higher. The largest fall was 25 kJ/mol. Of 925 searches of outer waters on ions that had several, 1 ended over 25 kJ/mol above their middle one, or the lower of two. Such a stray is left out, but wouldn't be noticed in a complex with a ligand, which nearly always has only one. In 189 reactions with no outer waters, ωB97M-V/def2-QZVPPD was 2.9 kJ/mol from the main method on average (4.2% of their free energies' mean size). In 189 reactions with no outer waters, ωB97M-V by Psi4 was 0.9 kJ/mol from the main method on average (1.3% of their free energies' mean size).", "runs": "The runs below include those on rival forms, whose warnings needn't apply to the forms that are used."}, "results": [{"model": "with 12 outer waters", "equation": "[MoO₂Cl(OH)(H₂O)₂] + e⁻ ⇌ [MoOCl(OH)₃(H₂O)]⁻", "known_error": "Against 76 potentials that were measured, or follow from measured constants, ωB97M-V's values with 12 outer waters were 0.20 V off on average (34% of their mean size), with a mean error of +0.12. The other methods' average misses were: PBE0-D3(BJ) 0.19, r²SCAN-D4 0.31, CCSD(T) 0.08 (on 12). Between like-charged cases that differ only in the ion or the ligand, the 104 changes were off by 35% of their measured mean size, and 96% of the 83 of 0.2 V or more had the right sign. Within one oxidation state, the 46 changes were off by 14% of their measured mean size, and 100% of the 35 of 0.2 V or more had the right sign. The check of ωB97M-V, whose marks were 0.3 V, 50% and 85%, was passed. For the 5 with this case's charges, the mean error was +0.05, with a standard deviation of 0.33. For the 6 with this ligand, the mean error was +0.02, with a standard deviation of 0.19. Too few have this ion to give an error for those.", "scatter": "Independent searches of one solute's outer waters scatter by about 6 kJ/mol, which here is a standard deviation of about 0.08 in the value.", "standard potential against the hydrogen electrode, in V": {"ωB97M-V": 0.12, "PBE0-D3(BJ)": 0.01, "r²SCAN-D4": -0.31}, "agreement": "The 3 methods differ in sign, and span 0.43, or 358% of ωB97M-V's value. They share the structures and the model of the water, whose errors aren't in that spread."}, {"model": "with no outer waters", "equation": "[MoO₂Cl(OH)(H₂O)₂] + e⁻ ⇌ [MoOCl(OH)₃(H₂O)]⁻", "known_error": "Against 76 potentials that were measured, or follow from measured constants, ωB97M-V's values with no outer waters were 0.47 V off on average (83% of their mean size), with a mean error of +0.43. The other methods' average misses were: PBE0-D3(BJ) 0.36, r²SCAN-D4 0.27, LC-ωPBE-D3(BJ) 0.44, CCSD(T) 0.29 (on 12). Between like-charged cases that differ only in the ion or the ligand, the 104 changes were off by 29% of their measured mean size, and 99% of the 83 of 0.2 V or more had the right sign. Within one oxidation state, the 46 changes were off by 18% of their measured mean size, and 100% of the 35 of 0.2 V or more had the right sign. The check of ωB97M-V, whose marks were 0.3 V, 50% and 85%, was missed. For the 5 with this case's charges, the mean error was +0.32, with a standard deviation of 0.23. For the 6 with this ligand, the mean error was +0.51, with a standard deviation of 0.38. Too few have this ion to give an error for those.", "standard potential against the hydrogen electrode, in V": {"ωB97M-V": 0.32, "PBE0-D3(BJ)": 0.05, "r²SCAN-D4": -0.23, "LC-ωPBE-D3(BJ)": 0.24}, "agreement": "The 4 methods differ in sign, and span 0.55, or 172% of ωB97M-V's value. They share the structures and the model of the water, whose errors aren't in that spread.", "in_another_continuum": {"ωB97M-V in C-PCM": 0.33}}], "free_energy's_parts_kJ_per_mol, with H₂ as the reductant": {"ωB97M-V energy in a vacuum": 1259.6, "ωB97M-V SMD solvation": -148.3, "the protons' cited hydration": -1112.5, "B3LYP-D4 nuclear motion, with spin and symmetry": -29.3, "total with no outer waters": -30.5, "ωB97M-V change to the model with outer waters": 18.8, "total with 12 outer waters": -11.7}, "species": [{"species": "[MoO₂Cl(OH)(H₂O)₂]", "spin": "singlet", "coordination_number": 6, "shape": "distorted octahedral", "opposite_each_other": ["Cl and OH", "H₂O and O", "H₂O and O"], "bonds_to_the_centre": [{"donor": "Cl", "B3LYP-D4_lengths_Å": [2.412], "ωB97M-V_bond_orders": [0.58]}, {"donor": "O", "B3LYP-D4_lengths_Å": [1.696, 1.699], "ωB97M-V_bond_orders": [1.79, 1.76]}, {"donor": "OH", "B3LYP-D4_lengths_Å": [1.91], "ωB97M-V_bond_orders": [0.78]}, {"donor": "H₂O", "B3LYP-D4_lengths_Å": [2.341, 2.375], "ωB97M-V_bond_orders": [0.19, 0.17]}], "ωB97M-V_charges_e": {"Mo": 1.78, "Cl": -0.52, "H₂O, on average": 0.13, "O, on average": -0.57, "OH": -0.38}, "most_positive_proton": {"on": "O", "ωB97M-V_charge_e": 0.436, "B3LYP-D4_bond_length_Å": 0.971}, "ωB97M-V_levels_eV": {"highest filled": -10.716, "lowest empty": -0.351}, "ωB97M-V_dipole_D": 12.65, "ωB97M-V_SMD_solvation_energy_kJ_per_mol": -135.0, "B3LYP-D4_zero_point_energy_kJ_per_mol": 184.4, "symmetry_number": 1, "searched": {"relaxations by the learned potential": 264, "constitutions ranked by DFT": 11, "forms that DFT began to relax": 6}, "other_forms": [{"form": "[MoO₂Cl(OH)(H₂O)]", "spin": "singlet", "shape": "trigonal bipyramidal", "donors": {"Cl": 1, "O": 2, "OH": 1, "H₂O": 1}, "free_energy_above_it_with_no_outer_waters_kJ_per_mol": {"ωB97M-V": 10.3, "PBE0-D3(BJ)": 4.7, "r²SCAN-D4": 10.4, "LC-ωPBE-D3(BJ)": 9.1}}, {"form": "[MoO₂Cl(OH)]", "spin": "singlet", "shape": "tetrahedral", "donors": {"Cl": 1, "OH": 1, "O": 2}, "free_energy_above_it_with_no_outer_waters_kJ_per_mol": {"ωB97M-V": 6.2, "PBE0-D3(BJ)": -3.1, "r²SCAN-D4": 8.4, "LC-ωPBE-D3(BJ)": 2.4}}], "B3LYP-D4_harmonic_wavenumbers_cm⁻¹": "93 144 153 158 172 182 195 203 242 265 270 290 314 326 372 413 495 601 618 623 745 928 992 1573 1589 3739 3746 3750 3820 3822", "B3LYP-D4_atoms_Å": "Mo 0.000 0.000 0.000; Cl -1.659 -0.572 -1.654; O -1.467 -1.236 1.400; O 0.846 1.131 -0.938; O 0.480 0.647 1.732; O 0.881 -1.446 -0.137; O -1.720 1.527 0.438; H -1.710 -2.125 1.094; H -2.305 -0.801 1.632; H 0.222 0.084 2.483; H -1.843 1.746 1.377; H -2.606 1.368 0.075", "its_clusters_with_outer_waters": [{"hydrogen_bonds_given_to_the_outer_waters": 5, "hydrogen_bonds_taken_from_them": 3, "ωB97M-V_charge_on_them_e": 0.28, "B3LYP-D4_bonds_to_the_centre_Å": {"Cl": [2.46], "O": [1.711, 1.715], "OH": [1.887], "H₂O": [2.215, 2.253]}, "ωB97M-V_chemical_potential_less_that_with_no_outer_waters_kJ_per_mol": -10.6}], "the_first_cluster's_B3LYP-D4_atoms_Å": "Mo 0.000 0.000 0.000; Cl -2.286 0.711 -0.565; O -1.110 -1.413 1.360; O 0.726 1.322 -0.807; O 1.464 -0.465 1.095; O -0.017 -1.262 -1.160; O -0.531 1.267 1.737; H -1.457 -2.296 1.077; H -1.566 -1.148 2.195; H 1.430 -1.203 1.796; H 0.084 1.351 2.516; H -1.449 1.475 2.046; O -2.275 4.277 3.721; H -2.320 4.401 4.681; H -1.305 4.296 3.500; O -1.228 -3.608 -1.991; H -1.964 -3.390 -2.584; H -0.785 -2.749 -1.809; O 0.290 -4.579 2.220; H -0.511 -4.406 1.674; H -0.018 -5.133 2.953; O 0.172 -0.770 4.880; H -0.765 -0.738 4.566; H 0.134 -0.999 5.820; O 3.287 1.213 2.207; H 4.046 0.679 2.486; H 2.707 0.591 1.702; O -2.285 -0.655 3.702; H -2.633 0.249 3.509; H -3.035 -1.172 4.033; O -2.935 1.838 2.822; H -3.666 1.937 2.194; H -2.768 2.743 3.205; O -1.869 -3.887 0.621; H -1.736 -3.892 -0.363; H -2.780 -4.177 0.779; O 1.112 1.597 3.837; H 1.987 1.430 3.413; H 0.874 0.780 4.335; O 0.744 3.981 0.309; H 0.034 4.440 -0.165; H 0.725 3.068 -0.043; O 0.363 4.206 3.078; H 0.628 3.334 3.438; H 0.473 4.113 2.103; O 1.546 -2.247 2.978; H 1.047 -1.823 3.714; H 1.055 -3.073 2.751"}, {"species": "[MoOCl(OH)₃(H₂O)]⁻", "spin": "doublet", "spins_tried": ["doublet"], "ωB97M-V_⟨S²⟩": 0.756, "coordination_number": 6, "shape": "distorted octahedral", "opposite_each_other": ["Cl and OH", "H₂O and O", "OH and OH"], "bonds_to_the_centre": [{"donor": "Cl", "B3LYP-D4_lengths_Å": [2.46], "ωB97M-V_bond_orders": [0.51]}, {"donor": "O", "B3LYP-D4_lengths_Å": [1.694], "ωB97M-V_bond_orders": [1.81]}, {"donor": "OH", "B3LYP-D4_lengths_Å": [1.959, 1.982, 1.984], "ωB97M-V_bond_orders": [0.69, 0.65, 0.65]}, {"donor": "H₂O", "B3LYP-D4_lengths_Å": [2.606], "ωB97M-V_bond_orders": [0.11]}], "ωB97M-V_charges_e": {"Mo": 1.7, "Cl": -0.61, "O": -0.61, "OH, on average": -0.51, "H₂O": 0.06}, "ωB97M-V_spin_on_the_centre": 0.98, "most_positive_proton": {"on": "O", "ωB97M-V_charge_e": 0.415, "B3LYP-D4_bond_length_Å": 0.97}, "ωB97M-V_levels_eV": {"highest filled": -8.538, "lowest empty": 0.325}, "ωB97M-V_dipole_D": 6.07, "ωB97M-V_SMD_solvation_energy_kJ_per_mol": -283.3, "B3LYP-D4_zero_point_energy_kJ_per_mol": 175.9, "symmetry_number": 1, "searched": {"relaxations by the learned potential": 264, "constitutions ranked by DFT": 11, "forms that DFT began to relax": 14}, "other_forms": [{"form": "[MoOCl(OH)₃]⁻", "spin": "doublet", "shape": "trigonal bipyramidal", "donors": {"Cl": 1, "OH": 3, "O": 1}, "free_energy_above_it_with_no_outer_waters_kJ_per_mol": {"ωB97M-V": -11.7, "PBE0-D3(BJ)": -17.2, "r²SCAN-D4": -12.5, "LC-ωPBE-D3(BJ)": -14.5}}], "B3LYP-D4_harmonic_wavenumbers_cm⁻¹": "16i 111 122 131 145 175 203 234 236 260 271 287 301 312 354 429 454 528 534 587 738 760 783 954 1579 3758 3760 3776 3778 3836", "B3LYP-D4_atoms_Å": "Mo 0.000 0.000 0.000; Cl -1.688 -0.156 1.784; O 1.338 -0.556 0.878; O 0.714 0.391 -1.782; O -0.777 -1.632 -0.813; O 0.028 1.967 0.256; O -2.144 0.844 -1.217; H 0.647 -0.360 -2.394; H -1.440 -2.079 -0.265; H -0.470 2.281 1.026; H -2.944 0.443 -0.843; H -2.228 1.789 -1.012", "forms_compared_with_outer_waters": {"about": "Each is from its own search, and as DFT left it. Their free energies are by ωB97M-V and the learned potential's vibrations, and are unsure by about 10 kJ/mol. ", "forms": [{"form": "[MoOCl(OH)₃(H₂O)]⁻", "spin": "doublet", "shape": "octahedral", "donors": {"Cl": 1, "O": 1, "OH": 3, "H₂O": 1}, "free_energy_kJ_per_mol": 0}, {"form": "[MoOCl(OH)₃]⁻", "spin": "doublet", "shape": "square pyramidal", "donors": {"Cl": 1, "OH": 3, "O": 1}, "free_energy_kJ_per_mol": 10}]}, "its_clusters_with_outer_waters": [{"hydrogen_bonds_given_to_the_outer_waters": 4, "hydrogen_bonds_taken_from_them": 7, "ωB97M-V_charge_on_them_e": -0.21, "B3LYP-D4_bonds_to_the_centre_Å": {"Cl": [2.49], "O": [1.687], "OH": [1.974, 1.983, 1.997], "H₂O": [2.478]}, "ωB97M-V_chemical_potential_less_that_with_no_outer_waters_kJ_per_mol": 1.1}], "the_first_cluster's_B3LYP-D4_atoms_Å": "Mo 0.000 0.000 0.000; Cl -1.960 -0.368 1.491; O 1.149 -0.394 1.170; O 1.112 0.411 -1.577; O -0.353 -1.767 -0.860; O -0.168 1.966 0.194; O -1.946 0.516 -1.446; H 1.348 -0.339 -2.166; H -1.134 -2.284 -0.554; H -0.802 2.291 0.869; H -2.551 -0.241 -1.473; H -1.726 0.691 -2.394; O -0.213 4.055 -1.497; H -0.202 3.276 -0.874; H -1.152 4.248 -1.636; O 6.159 -2.507 -1.637; H 5.769 -2.550 -2.523; H 5.415 -2.212 -1.053; O -3.412 -2.664 -2.907; H -4.000 -1.906 -3.041; H -2.527 -2.361 -3.226; O -1.267 0.884 -4.075; H -0.501 1.512 -3.971; H -1.898 1.307 -4.674; O -0.839 -1.822 -3.526; H -0.656 -1.764 -2.549; H -1.009 -0.895 -3.802; O 1.911 -1.558 -3.506; H 0.976 -1.729 -3.765; H 2.357 -1.232 -4.301; O 4.116 -1.695 0.006; H 3.327 -2.174 -0.346; H 3.957 -0.749 -0.218; O 2.019 -3.088 -1.157; H 1.142 -2.680 -0.946; H 2.188 -2.744 -2.057; O 0.864 2.385 -3.421; H 1.045 1.688 -2.741; H 0.480 3.110 -2.875; O 3.631 0.977 -0.681; H 4.158 1.225 -1.456; H 2.713 0.851 -1.029; O -2.067 2.769 2.161; H -2.342 1.832 2.166; H -2.809 3.237 1.747; O -2.717 -3.141 -0.278; H -3.092 -2.453 0.294; H -3.071 -2.953 -1.181"}], "run_times": ["a search by a learned potential (OrbMol-v2, with a cheap continuum), with single points by B3LYP-D4 in C-PCM water in PySCF, 2 runs (3 to 12 atoms): 18 to 99 s each on 8 vCPUs (AMD EPYC).", "relaxation of the likeliest forms by B3LYP-D4 in C-PCM water, in PySCF, 3 runs (12 atoms): 240 to 516 s each on 8 vCPUs (AMD EPYC, Intel Xeon).", "a search by a learned potential (OrbMol-v2, with a cheap continuum), with single points and forces by B3LYP-D4 in C-PCM water in PySCF, 2 runs (12 to 15 atoms): 152 to 227 s each on 8 vCPUs (AMD EPYC).", "relaxation of the likeliest forms by B3LYP-D4 in C-PCM water, in PySCF (3 atoms): 17 s on 4 vCPUs (AMD EPYC).", "vibrations by B3LYP-D4 in C-PCM water, in PySCF, 5 runs (2 to 9 atoms): 5 to 293 s each on 4 vCPUs (AMD EPYC, Intel Xeon).", "def2-TZVPD single points in PySCF, in four functionals in SMD water, and in ωB97M-V also in C-PCM and a vacuum, 10 runs (2 to 12 atoms): 5 to 406 s each on 4 vCPUs (AMD EPYC, Intel Xeon).", "vibrations by B3LYP-D4 in C-PCM water, in PySCF, 2 runs (12 atoms): 142 to 163 s each on 16 vCPUs (AMD EPYC).", "a search for forms with more bound waters by a learned potential (OrbMol-v2, with a cheap continuum), with single points by B3LYP-D4 in C-PCM water in PySCF (15 atoms): 57 s on 8 vCPUs (Intel Xeon).", "a search of outer waters by a learned potential (OrbMol-v2, with a cheap continuum), 3 runs (45 to 48 atoms): 686 to 914 s each on 32 vCPUs (AMD EPYC).", "relaxation with outer waters by B3LYP-D4 in C-PCM water, in PySCF, 6 runs (45 to 48 atoms): 579 to 1,672 s each on 16 vCPUs (AMD EPYC, Intel Xeon).", "a search of outer waters by a learned potential (OrbMol-v2, with a cheap continuum), with a closed-shell stand-in for the centre, 3 runs (45 to 48 atoms): 960 to 1,268 s each on 32 vCPUs (AMD EPYC).", "vibrations with outer waters by B3LYP-D4 in C-PCM water, in PySCF, 5 runs (48 atoms): 1,418 to 1,890 s each on 32 vCPUs (AMD EPYC, Intel Xeon).", "def2-TZVPD single points in PySCF, in three functionals in SMD water, 3 runs (45 to 48 atoms): 919 to 1,621 s each on 16 vCPUs (AMD EPYC, Intel Xeon).", "a search by a learned potential (OrbMol-v2, with a cheap continuum and a closed-shell stand-in for the centre), with single points and forces by B3LYP-D4 in C-PCM water in PySCF (12 atoms): 176 s on 8 vCPUs (Intel Xeon).", "relaxation by B3LYP-D4 in C-PCM water, in PySCF (2 atoms): 17 s on 4 vCPUs (AMD EPYC)."]}